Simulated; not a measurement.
{"formula": "ScGeO", "space_group": "P4/nmm", "property": "surface energy and work function", "of": {"face": "(1 0 0)", "termination": "ScGeO, with ScGeO at 1.86 Å beneath it as cut"}, "method": {"name": "r²SCAN on a slab", "program": "dft", "known_error": "In our r²SCAN tests, work functions were 0.2 eV too low on average and up to 0.7 (37 faces of 16 crystals), and five elements' mean surface energies within 21% of measurement; compounds' are untested."}, "notes": ["The surface stress is rough: in our test on one face of a metal, it went from 0.8 to 1.9 N/m with the mesh and the thickness.", "The cut breaks 7.9 Ge–Ge (2.62 Å), 7.9 Sc–Ge (3.07 Å), 7.9 Sc–O (2.09 Å) and 7.9 Sc–Sc (3.25 Å) bonds per nm², for the two new faces together.", "The slab is bare and stoichiometric. A learned potential (PET-OMat) chose its cut and starting positions, from which r²SCAN relaxed it. A reconstruction may have been missed, and no other thickness was tried."], "structure": {"origin_choice": 2, "cell": {"a": 3.71, "c": 6.811}, "sites": [["Sc", "2c", 0.25, 0.25, 0.3596], ["Ge", "2a", 0.75, 0.25, 0], ["O", "2b", 0.75, 0.25, 0.5]], "relaxed_in": "r²SCAN", "starting_structure": "a calculated one from the Alexandria database", "slab": {"atoms": 24, "thickness_A": 14.8, "surface_cell": {"a": 3.71, "b": 6.81, "gamma": 90.0}}}, "values": {"surface_energy_J_per_m2": 1.11, "work_function_eV": 3.57, "tensile_surface_stress_averaged_over_directions_N_per_m": 0.9, "outer_atoms_move_out_from_slab_middle_A": {"Sc": -0.13, "Ge": -0.13, "O": 0.03}}, "ground_state": {"method": "r²SCAN", "program": "dft", "energy_above_hull_meV_per_atom": 88, "magnetic_order": "none"}, "notes_on_the_results": {"notes": ["Another cut of this face gives 1.06 J/m²."]}, "run_times": {"this_property": ["The learned potential PET-OMat, first guess at the structure, which DFT may not use (6 atoms): 9 s on 4 vCPUs (Intel Xeon).", "The learned potential PET-OMat, screening and relaxations of candidate slabs, 3 runs (at most 112 atoms): from 42 s (1 face) to 1.9 min (13 faces) on 16 vCPUs, summing to 3.5 min.", "r²SCAN relaxation in a fixed cell (30 atoms, 50 k-points, cell with vacuum, 5 steps): 30 s on 16 vCPUs (AMD EPYC).", "r²SCAN single point, 2 runs: 13 s (12 atoms, 1,080 k-points) and 32 s (30 atoms, 105 k-points, cell with vacuum) on 16 vCPUs (AMD EPYC).", "r²SCAN single point, 2 runs: 25 s (12 atoms, 1,200 k-points) and 45 s (6 atoms, 2,100 k-points) on 4 vCPUs (Intel Xeon).", "r²SCAN relaxation in a fixed cell, 4 runs (cell with vacuum): from 23 s (12 atoms, 100 k-points, 5 steps) to 49 s (48 atoms, 30 k-points, 6 steps) on 16 vCPUs, summing to 2.1 min.", "r²SCAN single point, 3 runs: from 24 s (6 atoms, 2,250 k-points) to 55 s (12 atoms, 225 k-points, cell with vacuum) on 4 vCPUs (Intel Xeon), summing to 2.0 min.", "r²SCAN single point, 3 runs (cell with vacuum): from 14 s (24 atoms, 120 k-points) to 2.5 min (48 atoms, 60 k-points) on 16 vCPUs, summing to 3.0 min.", "Together these used 2.9 vCPU-hours.", "These runs were for 5 cuts of its faces together."]}}